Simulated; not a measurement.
{"formula": "Ba8Ru3N8", "space_group": "C2/m", "property": "band gap", "method": {"name": "HSE06, without phonons or spin–orbit coupling", "program": "dft", "known_error": "In our tests HSE06 left no gap in two magnets that are measured to have one of about 1 eV or more."}, "notes": ["The calculation keeps the crystal's symmetry, so it could miss a gap that needs orbitals or charges to order, or atoms to pair.", "Spin–orbit coupling, which is left out, can open a gap in a partly filled 4d or 5d shell.", "An atomic sphere holds only a third to three quarters of a 4d or 5d ion's spin.", "The remaining notes are on the crystal's structure and ground state.", "r²SCAN can give a metal moments that are too large, or that the real one lacks, and can choose the wrong order."], "caution": "The crystal's structure or ground state is in some doubt; see the notes after the results.", "values": {"band_gap_eV": 0.0, "sizes_of_the_largest_moments_within_atomic_spheres_μB": {"Ru": 0.66, "N": 0.18}}, "structure": {"cell": {"a": 20, "b": 5.669, "c": 7.953, "beta": 106.33}, "sites": [["Ba", "4i", 0.1026, 0, 0.4521], ["Ba", "4i", 0.1672, 0, 0.9644], ["Ba", "4i", 0.299, 0, 0.7021], ["Ba", "4i", 0.4746, 0, 0.2356], ["Ru", "2a", 0, 0, 0], ["Ru", "4i", 0.3147, 0, 0.2978], ["N", "4i", 0.0227, 0, 0.7953], ["N", "4i", 0.2273, 0, 0.3338], ["N", "4i", 0.3233, 0, 0.0744], ["N", "4i", 0.3961, 0, 0.4861]], "relaxed_in": "r²SCAN", "starting_structure": "a calculated one from the Alexandria database"}, "ground_state": {"method": "r²SCAN", "program": "dft", "energy_above_hull_meV_per_atom": 30, "band_gap_eV": 0.0, "magnetic_order": "antiferromagnetic"}, "notes_on_the_results": {"notes": ["The remaining notes are on the crystal's structure and ground state.", "The ground state leaves out spin–orbit coupling, which is strong on Ru, and can change or remove the moments, and with them the order and any gap."]}, "run_times": {"this_property": ["HSE06 single point with band energies, 2 runs (38 atoms, 8 k-points, bands at 8 k-points, spin-polarised): 2.2 to 3.1 min each on 32 vCPUs (AMD EPYC).", "PBEsol+U single point, 3 runs (38 atoms, 6 k-points, spin-polarised): 32 to 47 s each on 4 vCPUs (AMD EPYC), summing to 1.9 min.", "PBEsol+U search for the lowest filling of the orbitals (38 atoms, 6 k-points, spin-polarised, light settings): 3.1 min on 16 vCPUs (AMD EPYC).", "Together these used 3.8 vCPU-hours."]}}